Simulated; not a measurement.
{"formula": "Ca2Co3O8", "space_group": "P6_3mc", "property": "Bader charges", "method": {"name": "r²SCAN+U (U = 2.3 eV on Co), with Bader's analysis of the density", "program": "our DFT code", "known_error": "In our tests on over 100 crystals, our DFT code's and VASP's mean charges of an element differed by 0.01 e in the median, and by about 0.3 e at most, in perchlorates, where our DFT code's match a calculation with all the electrons."}, "notes": ["Sites are numbered by element in the order of the structure's list, and are given only where an element's atoms differ by 0.05 e or more.", "A Bader charge is not an oxidation state: in a salt it's usually smaller, and in an alloy it also counts how the atoms share the space.", "Our own script averages the atoms' charges, and gives any maximum of the density on a bond between two like atoms of a non-metal or metalloid to those atoms.", "The remaining notes are on the crystal's structure and ground state.", "In our tests on oxides, the gap in r²SCAN with a U missed measured ones by 0.5 eV on average, and was about as often too wide as too narrow.", "r²SCAN+U can choose the wrong magnetic order, or give one to a crystal that really has none."], "caution": "The crystal's structure or ground state is in some doubt; see the notes after the results.", "structure": {"cell": {"a": 5.766, "c": 10.441}, "sites": [["Ca", "2b", "1/3", "2/3", 0], ["Ca", "2b", "1/3", "2/3", 0.4146], ["Co", "6c", 0.1644, 0.8356, 0.6922], ["O", "2a", 0, 0, 0.0962], ["O", "2b", "1/3", "2/3", 0.7872], ["O", "6c", 0.1516, 0.8484, 0.2808], ["O", "6c", 0.4786, 0.5214, 0.5956]], "relaxed_in": "r²SCAN+U (U = 2.3 eV on Co)", "starting_structure": "a calculated one from the Alexandria database"}, "values": {"mean_charges_e": {"Ca": 1.59, "Co": 1.67, "O": -1.02}, "charges_of_unlike_sites_e": {"O1": -0.91, "O2": -1.07, "O3": -0.97, "O4": -1.09}, "mean_basin_volumes_Å3": {"Ca": 12.7, "Co": 7.0, "O": 13.0}}, "ground_state": {"method": "r²SCAN+U", "program": "our DFT code", "energy_above_hull_meV_per_atom": 134, "magnetic_order": "ferromagnetic", "kind_of_order_is_decided_in_this_method": false}, "notes_on_the_results": {"notes": ["The remaining notes are on the crystal's structure and ground state.", "Another structure of this formula, one from the Materials Project in space group P-1, lies 94 meV per atom below the crystal.", "The magnetic order is undecided, since the lowest states are too close to rank with confidence."]}, "run_times": {"this_property": ["Our DFT code, r²SCAN+U single point with Bader charges (26 atoms, 196 k-points, spin-polarised): 1.9 min on 16 vCPUs (Intel Xeon)."]}}